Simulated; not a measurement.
{"formula": "Nb5Si3", "space_group": "I4/mcm", "property": "a calculation that gave no result", "of": {"calculation": "a search for hops in a learned potential", "settings": {"ion": "Nb", "by": "interstitial"}}, "method": {"name": "a search for hops in a learned potential, for the crystal as relaxed in r²SCAN", "program": "UPET 0.3.1, and the DFT code"}, "caution": "The crystal's structure or ground state is in some doubt; see the notes after the results.", "structure": {"cell": {"a": 6.586, "c": 11.882}, "sites": [["Nb", "4c", 0, 0, 0], ["Nb", "16l", 0.1665, 0.6665, 0.1487], ["Si", "4a", 0, 0, 0.25], ["Si", "8h", 0.3713, 0.8713, 0]], "relaxed_in": "r²SCAN", "starting_structure": "a measured one from the Crystallography Open Database"}, "ground_state": {"method": "r²SCAN", "program": "dft", "energy_above_hull_meV_per_atom": 0, "magnetic_order": "none"}, "notes_on_the_results": {"notes": ["No barrier is given for interstitial Nb, since the search in the learned potential failed to reach the saddle of a hop that may decide the barrier, and a second search, in PET-OMat, gave no sound path either. So DFT had no sound path to calculate. The search ran in the learned potential PET-MAD, in a supercell of 64 atoms that repeats every 9.3 Å, with the crystal's lattice held. The interstitial and its saddles were then relaxed again in a cell of 256 atoms (17.7 Å), whose energies are given. The interstitial can rest in several forms. Form A is at (0.00, 0.29, 0.25), with 2 Nb at 2.30 Å and 1 Si at 2.39 Å. Form B, which is 0.20 eV higher, is at (0.12, 0.38, 0.21), with 4 Nb at 2.30 to 2.51 Å and 3 Si at 2.51 to 2.73 Å. Energies are counted from the interstitial's lowest form. The interstitial's lowest hops are one from form A to form B, of 1.10 Å, with its saddle at 0.28 eV; one from form A to form A, in which 2 atoms move together, by 2.97 and 2.62 Å, at 0.92 eV; one from form A to form B, in which 2 atoms move together, by 2.62 and 1.99 Å, at 0.94 eV; one from form A to form B, in which 2 atoms move together, by 2.64 and 1.99 Å, at 0.94 eV; one from form A to form A, in which 2 atoms move together, by 2.62 and 1.65 Å, at 0.94 eV. Of 40 candidate hops, 27 were followed to a saddle, and 18 of those proved to be several hops in a row. As the potential relaxes them, without DFT, the hops that it followed to a saddle cross the crystal in the ab plane at 0.92 eV, which is at best an upper limit. That figure doesn't count as a value. Halfway along, and roughly relaxed by the potential in the smaller cell, 2 hops whose saddles weren't reached lie at 2.33 eV and 3.70 eV. The search broke down there, so that is no result. Their bands had their highest images at 44.82 eV and 54.27 eV when given up, which is no result either. The search was then repeated with PET-OMat as the potential. As the potential relaxes them, without DFT, the hops that it followed to a saddle cross the crystal in the ab plane at 1.19 eV, which fails a check and may be far off. That figure doesn't count as a value. Halfway along, and roughly relaxed by the potential in the smaller cell, one hop whose saddle wasn't reached lies at 0.46 eV (though its saddle is probably over 0.68). The search broke down there, so that is no result. Its band had its highest image at 41.65 eV when given up, which is no result either. Every barrier, place, length and energy here, but the perfect crystal's, comes from structures that the learned potential relaxed and DFT didn't. Fixed settings of the search for hops, unless a run says otherwise: BFGS relaxes the defect's forms to 0.015 eV/Å or for 150 steps, whichever comes first. Each hop is first relaxed halfway along, in up to 5 of the roomiest ways past the atoms in between. Only hops that may bear on a barrier, and a few more, get a band, by one of those ways. Another way gets one only if its middle lies below that band's top, so a lower way can be missed. A band starts with 5 to 9 images between its ends, and has springs of 1 eV/Å² and the improved tangent. FIRE moves it to 0.3 eV/Å or for 25 steps, and then, with its top image climbing and looser limits for the others, to 0.04 eV/Å or for 80 steps. A band that passes a resting place is split there. A top image that hasn't settled is then moved on its own, by BFGS. A hop is given up if its ends relax to other places, if over 0.12 eV/Å is left on its top image, or if an atom jumps over 2.2 Å between images. In a larger cell BFGS relaxes each form and saddle to 0.01 eV/Å or for 110 steps, with a saddle kept from moving along its band. Any band still running 120 minutes into the search is stopped, and so is any relaxation at 180 minutes. Within one search, any second potential only recalculates the energies, with no atom moved, and its figures aren't given here.", "The remaining notes are on the crystal's structure and ground state.", "Learned potentials relaxed some other structures of this formula and put them higher, and DFT didn't calculate them, so one may still be lower."]}, "run_times": {"this_calculation": ["The learned potential PET-MAD, relaxations and nudged elastic bands for an interstitial's hops, then single points of the smaller cell in PET-OMat (65 atoms, at least 27 paths, minima and saddles relaxed again with 257 atoms): 1.7 h on 16 vCPUs (AMD EPYC).", "The learned potential PET-OMat, relaxations and nudged elastic bands for an interstitial's hops, then single points of the smaller cell in PET-MAD (65 atoms, at least 29 paths, minima and saddles relaxed again with 257 atoms): 50 min on 16 vCPUs (Intel Xeon).", "Together these used 41 vCPU-hours."]}}